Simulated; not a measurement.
{"formula": "Na17Al5O16", "space_group": "Cm", "property": "band gap", "method": {"name": "HSE06, without phonons or spin–orbit coupling, but for the values that name the coupling", "program": "dft", "known_error": "In our tests on crystals other than halides to which it gave 4 to 6 eV, HSE06 missed 14 measured band gaps by 0.4 eV on average, nearly always too narrow, and 28 edges of absorption by as much, either way."}, "notes": ["Coordinates of k are in the reciprocal axes of the conventional cell."], "values": {"band_gap_eV": 4.12, "gap_type": "indirect", "valence_top_at": "zone-boundary point k = (0.5, 0.5, 0)", "conduction_bottom_at": "Γ", "least_direct_gap_eV": 4.21, "least_direct_gap_at": "Γ", "band_gap_with_spin_orbit_eV": 4.12}, "structure": {"cell": {"a": 5.938, "b": 32.829, "c": 5.947, "beta": 119.69}, "sites": [["Na", "2a", 0, 0, 0], ["Na", "4b", 0.0003, 0.0886, 0.2969], ["Na", "4b", 0.0041, 0.1762, 0.0231], ["Na", "4b", 0.035, 0.454, 0.4115], ["Na", "4b", 0.0352, 0.3622, 0.4347], ["Na", "4b", 0.0595, 0.2704, 0.4362], ["Na", "4b", 0.4478, 0.2245, 0.8621], ["Na", "4b", 0.4634, 0.0458, 0.8764], ["Na", "4b", 0.4625, 0.1369, 0.903], ["Al", "2a", 0.9991, 0, 0.4843], ["Al", "4b", 0.4985, 0.4098, 0.8148], ["Al", "4b", 0.4982, 0.3197, 0.4958], ["O", "2a", 0.2853, 0, 0.47], ["O", "2a", 0.7143, 0, 0.1852], ["O", "4b", 0.0059, 0.2165, 0.7182], ["O", "4b", 0.2108, 0.3143, 0.1977], ["O", "4b", 0.2139, 0.4069, 0.8313], ["O", "4b", 0.2803, 0.1855, 0.4718], ["O", "4b", 0.2831, 0.093, 0.1139], ["O", "4b", 0.4987, 0.4566, 0.6628], ["O", "4b", 0.4994, 0.3702, 0.6134]], "relaxed_in": "r²SCAN", "starting_structure": "a calculated one from the Materials Project"}, "ground_state": {"method": "r²SCAN", "program": "dft", "energy_above_hull_meV_per_atom": 0, "band_gap_eV": 3.17, "magnetic_order": "none"}, "notes_on_the_results": {"notes": ["Spin–orbit coupling doesn't change the gap in r²SCAN on this structure, and so is taken not to change HSE06's."]}, "run_times": {"this_property": ["HSE06 single point with band energies (38 atoms, 20 k-points, bands at 4 k-points): 36 s on 32 vCPUs (AMD EPYC).", "r²SCAN+SOC single point with band energies (38 atoms, 20 k-points, with a search for the band edges over many further k-points): 2.2 min on 16 vCPUs (AMD EPYC).", "Together these used 54 vCPU-minutes.", "Of these, the runs added for a study of the band edges with spin–orbit coupling (methods run: r²SCAN+SOC) used 35 vCPU-minutes.", "A calculation may also rest on runs that weren't added for it."]}}